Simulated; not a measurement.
{"material": "amorphous Hf₄₄Si₃₅Ti₂₁ oxide", "family": "amorphous high-κ oxides", "design": {"base": "Hf", "second": "Si", "second_percent": 35, "third": "Ti", "third_percent": 21, "fourth": null, "fourth_percent": 0, "nitrogen": 0}, "nominal_atomic_percent": {"Hf": 14.67, "O": 66.67, "Si": 11.67, "Ti": 7.0}, "method": "One cell of this glass, which learned potentials quenched from the melt and DFT then relaxed. One cell's values scatter about the glass's. Springs kept the hot anions from pairing. So fast a quench leaves more disorder than a real glass has, and the composition may really crystallise or unmix. VASP then calculated the cells in r²SCAN+rVV10 at one k-point, without spin. A cell counts as relaxed if no force is over 0.15 eV/Å. A learned potential proposes how the ions follow a strain or a field, and directions in which it slides are pinned. That can leave one cell's modulus a fifth too high. The moduli are Voigt's averages, an upper bound. Neighbours are counted within 1.32 times the cation's usual distance to its three nearest anions, and their means are over the cations. The mean bond length averages each kind of bond's median. The formation energy is from the elements' crystals and molecules, whose runs had their own cutoff and k-meshes, with no correction. The electrons' responses are plain r²SCAN's. The spectrum is of independent electrons on a finer mesh, with the empty bands raised by HSE06's shift. Tauc's line is fitted where α is 30,000 to 200,000 per cm, and no gap is given where it ends well below the cells' lowest transitions. The index is at 633 nm, from ε∞ in a finite field, with that spectrum's dispersion.", "check_against_measurements": {"summary": "Against measurements on dense films and bulk glasses of oxides and oxynitrides, this method's mean error, and its root-mean-square error in a change, were: density 1% low and 5% (45 cases); Young's modulus 18% low and 21% (29 cases); index 1% high and 3% (34 cases); dielectric constant κ 3% low and 37% (76 cases); Tauc gap 13% low and 23% (31 cases, and 1 with no value). Over amorphous materials of all sorts, they were 1% high and 2% for 50 bond lengths, and 1% high and 13% for 53 coordination numbers. No formation energy or thermal conductivity was compared.", "properties": {"density": {"bar": "met", "least_change_taken_as_resolved": "12%"}, "Young's modulus": {"bar": "missed, with an error in a change of 21% (23% among films), against a bar of 11% and 64% for predicting no change", "least_change_taken_as_resolved": "26%"}, "refractive index": {"bar": "missed, with an error in a change of 4.1% among films, against a bar of 3.5% and 19% for predicting no change", "least_change_taken_as_resolved": "7%"}, "dielectric constant κ": {"bar": "missed, with an error in a change of 37% (45% among films), against a bar of 15% and 90% for predicting no change", "least_change_taken_as_resolved": "57%"}, "Tauc gap": {"bar": "missed, with an error in a change of 23%, against a bar of 9% and 39% for predicting no change", "least_change_taken_as_resolved": "26%"}, "mean bond length": {"bar": "missed, with an error in a change of 2.7% among films, against a bar of 2% and 22% for predicting no change", "least_change_taken_as_resolved": "4%"}, "mean coordination number": {"bar": "missed, with an error in a change of 13% (15% among films), against a bar of 10% and 69% for predicting no change", "least_change_taken_as_resolved": "17%"}}}, "atoms_in_the_cell": {"Hf": 15, "O": 68, "Si": 12, "Ti": 7}, "density_g_per_cm3": 5.857, "youngs_modulus_gpa": 127.53, "mean_coordination": 5.412, "mean_bond_length_angstrom": 1.942, "formation_energy_ev_per_atom": -3.357, "static_dielectric_constant": 13.057, "refractive_index": 1.946, "tauc_gap_ev": 4.361, "bulk_modulus_gpa": 104.583, "shear_modulus_gpa": 49.172, "electronic_dielectric_constant": 3.673, "hse06_gap_between_levels_at_gamma_ev": 4.19, "failures": [], "structure_from_the_learned_potential": {"cubic_cell_side_angstrom": 10.812, "positions_angstrom": {"Hf": [[3.931, 9.301, 9.367], [3.615, 3.445, 8.824], [0.827, 2.143, 2.667], [9.517, 0.282, 0.133], [6.742, 4.827, 8.357], [3.623, 0.819, 3.427], [3.019, 4.874, 3.138], [10.76, 7.738, 1.612], [2.014, 3.332, 5.701], [0.101, 5.51, 7.729], [4.767, 5.614, 0.304], [4.405, 8.893, 5.468], [6.064, 3.284, 2.554], [0.352, 6.287, 4.403], [4.027, 8.09, 1.976]], "O": [[5.383, 1.157, 2.52], [4.043, 7.131, 6.481], [0.231, 3.619, 6.806], [3.679, 9.555, 3.427], [10.013, 5.891, 2.681], [4.411, 0.4, 5.223], [5.88, 6.637, 1.79], [1.035, 6.736, 6.327], [1.587, 3.996, 1.486], [0.796, 6.368, 0.468], [7.747, 3.163, 9.032], [7.908, 9.572, 3.909], [8.714, 7.998, 5.903], [8.35, 7.934, 9.564], [4.956, 7.574, 3.885], [6.613, 2.305, 0.787], [2.391, 10.42, 10.125], [10.158, 1.363, 7.316], [4.253, 10.187, 7.481], [2.179, 6.7, 3.756], [4.208, 7.884, 10.811], [10.714, 7.556, 8.448], [2.313, 8.987, 5.505], [8.503, 10.508, 6.321], [8.738, 2.627, 5.5], [2.512, 8.302, 8.401], [7.308, 0.481, 10.14], [2.965, 5.023, 10.172], [0.546, 4.438, 9.609], [4.624, 0.227, 0.058], [5.401, 3.979, 9.821], [9.087, 5.096, 8.457], [5.176, 4.954, 3.649], [9.565, 10.1, 8.815], [6.348, 6.288, 9.817], [2.842, 2.67, 3.828], [0.466, 2.043, 4.926], [4.817, 4.843, 7.568], [4.951, 1.794, 8.759], [7.657, 4.448, 2.503], [1.559, 0.214, 3.632], [6.172, 9.344, 1.839], [3.344, 6.236, 1.681], [1.883, 8.649, 1.887], [9.958, 3.181, 2.64], [8.143, 10.756, 1.631], [7.162, 4.418, 6.362], [2.711, 2.226, 10.046], [8.749, 8.17, 1.799], [9.842, 2.013, 10.096], [6.362, 2.683, 4.397], [9.219, 4.589, 0.513], [1.136, 4.455, 4.168], [5.904, 8.821, 8.963], [9.701, 5.597, 5.849], [0.053, 8.263, 3.65], [3.406, 4.786, 5.288], [10.398, 9.049, 10.798], [3.266, 2.318, 6.972], [7.08, 6.753, 7.554], [2.364, 4.86, 7.495], [6.457, 1.818, 6.774], [10.774, 0.811, 1.498], [2.678, 1.227, 1.596], [4.47, 4.011, 1.544], [6.304, 9.119, 5.89], [0.218, 9.756, 6.77], [7.295, 6.46, 4.265]], "Si": [[1.485, 4.943, 0.13], [3.018, 0.875, 0.059], [9.815, 8.531, 9.359], [7.833, 9.292, 5.486], [9.227, 4.523, 2.156], [6.883, 7.608, 8.983], [3.676, 5.597, 6.668], [9.793, 10.621, 7.263], [7.774, 9.292, 2.34], [5.936, 6.347, 3.403], [7.15, 2.867, 5.752], [10.191, 2.4, 6.077]], "Ti": [[9.516, 3.744, 9.813], [6.491, 2.073, 9.767], [8.039, 6.295, 5.899], [6.23, 0.33, 1.078], [1.408, 8.406, 7.047], [1.672, 9.237, 3.678], [4.727, 1.044, 6.942]]}}, "structure_relaxed_by_dft": {"cubic_cell_side_angstrom": 10.795, "positions_angstrom": {"Hf": [[3.907, 9.281, 9.355], [3.611, 3.437, 8.812], [0.84, 2.148, 2.678], [9.515, 0.268, 0.159], [6.739, 4.823, 8.343], [3.625, 0.815, 3.431], [3.025, 4.868, 3.123], [10.756, 7.721, 1.605], [2.017, 3.344, 5.695], [0.106, 5.512, 7.719], [4.766, 5.614, 0.29], [4.412, 8.891, 5.449], [6.046, 3.262, 2.542], [0.352, 6.28, 4.397], [4.018, 8.075, 1.977]], "O": [[5.365, 1.158, 2.501], [4.038, 7.137, 6.484], [0.232, 3.631, 6.789], [3.681, 9.544, 3.422], [10.002, 5.88, 2.673], [4.43, 0.384, 5.219], [5.874, 6.616, 1.78], [1.05, 6.723, 6.31], [1.594, 3.984, 1.481], [0.804, 6.354, 0.459], [7.743, 3.147, 8.999], [7.886, 9.568, 3.91], [8.727, 7.99, 5.891], [8.332, 7.935, 9.552], [4.955, 7.554, 3.884], [6.61, 2.288, 0.775], [2.351, 10.408, 10.09], [10.152, 1.382, 7.317], [4.203, 10.158, 7.463], [2.177, 6.71, 3.726], [4.198, 7.867, 10.79], [10.693, 7.538, 8.432], [2.326, 8.975, 5.497], [8.497, 10.503, 6.324], [8.716, 2.628, 5.498], [2.5, 8.246, 8.41], [7.281, 0.458, 10.119], [2.966, 5.019, 10.148], [0.547, 4.42, 9.591], [4.581, 0.2, 0.074], [5.404, 3.963, 9.796], [9.071, 5.085, 8.437], [5.168, 4.935, 3.642], [9.562, 10.092, 8.807], [6.333, 6.288, 9.793], [2.846, 2.669, 3.828], [0.465, 2.052, 4.914], [4.809, 4.836, 7.564], [4.914, 1.754, 8.773], [7.641, 4.428, 2.495], [1.57, 0.216, 3.649], [6.15, 9.321, 1.838], [3.343, 6.223, 1.668], [1.876, 8.653, 1.882], [9.953, 3.18, 2.617], [8.117, 10.738, 1.629], [7.139, 4.424, 6.347], [2.684, 2.234, 10.04], [8.741, 8.158, 1.804], [9.816, 2.006, 10.11], [6.335, 2.667, 4.396], [9.196, 4.604, 0.498], [1.14, 4.455, 4.157], [5.882, 8.828, 8.947], [9.697, 5.59, 5.838], [0.053, 8.25, 3.647], [3.402, 4.796, 5.276], [10.393, 9.024, 10.786], [3.27, 2.32, 6.958], [7.071, 6.752, 7.537], [2.359, 4.854, 7.483], [6.434, 1.841, 6.799], [10.76, 0.788, 1.529], [2.658, 1.217, 1.605], [4.467, 3.998, 1.531], [6.305, 9.096, 5.907], [0.241, 9.76, 6.759], [7.299, 6.447, 4.25]], "Si": [[1.489, 4.926, 0.122], [2.984, 0.873, 0.06], [9.802, 8.52, 9.345], [7.831, 9.283, 5.489], [9.211, 4.521, 2.142], [6.866, 7.612, 8.961], [3.676, 5.6, 6.661], [9.797, 10.62, 7.259], [7.75, 9.271, 2.341], [5.935, 6.328, 3.394], [7.127, 2.869, 5.749], [10.174, 2.41, 6.069]], "Ti": [[9.503, 3.731, 9.793], [6.485, 2.056, 9.724], [8.036, 6.29, 5.889], [6.214, 0.327, 1.054], [1.424, 8.392, 7.031], [1.663, 9.223, 3.68], [4.706, 1.036, 6.941]]}}, "run_times": ["melt and quench on the learned potential PET-MAD-S 1.6 (with VASP's single points, to correct its pressure), 6 runs (96 to 102 atoms): 3,503 to 8,753 s each on 4 vCPUs (AMD EPYC, Intel Xeon).", "r²SCAN+rVV10 relaxation in VASP, 6 runs (96 to 102 atoms): 415 to 2,402 s each on 16 vCPUs (AMD EPYC, Intel Xeon).", "r²SCAN response to a field in VASP, 4 runs (102 atoms): 1,407 to 2,047 s each on 16 vCPUs (AMD EPYC).", "r²SCAN+rVV10 force constants in VASP, 4 runs (102 atoms): 532 to 1,478 s each on 16 vCPUs (AMD EPYC, Intel Xeon).", "r²SCAN+rVV10 elastic constants in VASP, 6 runs (96 to 102 atoms): 1,140 to 3,174 s each on 16 vCPUs (AMD EPYC, Intel Xeon).", "HSE06 levels in VASP, 4 runs (102 atoms): 186 to 270 s each on 16 vCPUs (AMD EPYC).", "r²SCAN optical spectrum in VASP, 4 runs (102 atoms): 571 to 1,959 s each on 16 vCPUs (AMD EPYC, Intel Xeon).", "r²SCAN response to a field in VASP (again, by damped steps, as the Born charges had missed their sum rule), 2 runs (102 atoms): 2,861 to 3,149 s each on 16 vCPUs (AMD EPYC)."]}